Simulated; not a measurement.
{"series": "Mo in place of Pt at the dislocations of Pt", "what_changes": "the dislocation", "about": "These values are gathered from the members' own records, and the series may have further members that aren't given here. A pair of members is compared in the methods that have both. The methods disagree on it if two put it in opposite orders, each by more than any stated margin, and it's otherwise too close to tell if one is within that margin. Signs are counted likewise. A percentage is null where the mean size is within the margin. Agreement between methods doesn't show that they're right.", "quantities": [{"quantity": "the binding energy at the best place found, in eV (positive for attraction)", "methods_and_checks": ["Plane-wave PAW DFT, on periodic arrays of dislocations 1 to 4 nm apart. PBEsol relaxed the structures, or RPBE those of Fe, Co and Ni, and the other methods are single points. This kind of calculation narrowly missed its check against measurements. r²SCAN gave 9 of 13 bindings within a factor of 1.5 (median error 18%), while H in Al, N in Fe, O in Ta and Ag in Al were 36 to 70% too weak. Differences between like cases had 13 of 16 signs right, but a median error of 53%, where 50% was allowed. That covers only the hosts Al, Fe, Ni, Cu, Ag, Ta and W."], "members": [{"member": "1/2⟨110⟩ edge dislocation", "note": "Its record lists doubts.", "PBEsol": -0.06, "r²SCAN": -0.06, "RPBE": -0.06}, {"member": "1/2⟨110⟩ 60° dislocation", "note": "Its record lists doubts.", "PBEsol": -0.02, "r²SCAN": -0.04, "RPBE": -0.04}], "agreement": {"margin": 0.03, "all methods": {"on_each_member's_sign": {"agree": 1, "disagree": 0, "too_close_to_tell": 1}, "on_each_pair's_order": {"agree": 0, "disagree": 0, "too_close_to_tell": 1}}, "r²SCAN against PBEsol": {"on_each_member's_sign": {"agree": 1, "disagree": 0, "too_close_to_tell": 1}, "on_each_pair's_order": {"agree": 0, "disagree": 0, "too_close_to_tell": 1}, "mean_difference": -0.01, "mean_absolute_difference_as_percent_of_the_mean_size": 25.0, "mean_absolute_difference_in_changes_between_members_as_percent_of_their_mean_size": 50.0}, "RPBE against PBEsol": {"on_each_member's_sign": {"agree": 1, "disagree": 0, "too_close_to_tell": 1}, "on_each_pair's_order": {"agree": 0, "disagree": 0, "too_close_to_tell": 1}, "mean_difference": -0.01, "mean_absolute_difference_as_percent_of_the_mean_size": 25.0, "mean_absolute_difference_in_changes_between_members_as_percent_of_their_mean_size": 50.0}}}]}